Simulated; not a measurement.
{"formula": "ZrCoPt2", "space_group": "P4/mmm", "property": "magnetocrystalline anisotropy and orbital moments", "method": {"name": "r²SCAN with spin–orbit coupling, in the projected form, by second variation, summed by tetrahedra", "program": "dft", "known_error": "On 20 ferromagnetic metals in our tests, given their measured structures and orders, it had the measured easy direction for 16 and the anisotropy constant within a factor of two for 10, but another order can reverse its sign. r²SCAN has no unique form for spins that can tilt. On 60 random magnets with small cells, in the DFT code but with smearing, older PAW data and coarser k-meshes, the spin–orbit part in its multicollinear form, which we trust less, differed from the projected form's by a median of 21%, and had the other sign for 6. In the projected form, second variation came within 10% of self-consistent runs for 56 of the 58 of those that had both."}, "notes": ["The anisotropy is for 0 K, and includes the dipolar energy. We haven't tested the orbital moments against measurements.", "The remaining notes are on the crystal's structure and ground state.", "r²SCAN puts the magnetic metals Cr, Fe and Co too low in energy beside many of their compounds, so one that has been made can seem unstable, most of all where that element is among its competing phases.", "r²SCAN can give a metal moments that are too large, or that the real one lacks, and can choose the wrong order."], "caution": "Some of these results are doubtful; see the notes after them.", "values": {"anisotropy_constant_MJ_per_m3": 0.13, "anisotropy_energy_meV_per_magnetic_atom": 0.05, "easy_axis": "c", "direction_is_clear_of_the_k_point_error": true, "orbital_moments_μB": {"spins along c": {"Zr": -0.005, "Co": 0.051}, "spins along a": {"Zr": 0.002, "Co": 0.051}}}, "structure": {"cell": {"a": 3.944, "c": 3.947}, "sites": [["Zr", "1a", 0, 0, 0], ["Co", "1c", 0.5, 0.5, 0], ["Pt", "2e", 0, 0.5, 0.5]], "relaxed_in": "r²SCAN", "starting_structure": "a calculated one from the Alexandria database"}, "ground_state": {"method": "r²SCAN", "program": "dft", "energy_above_hull_meV_per_atom": 51, "magnetic_order": "antiferromagnetic"}, "notes_on_the_results": {"notes": ["In the calculated order, spins are opposed in 1/3 of the Co–Co pairs at 3.94 Å and in 2/3 at 5.58 Å. The real crystal's pattern can be another.", "Spin–orbit coupling is added to the collinear state by second variation. In r²SCAN the spin moments within atomic spheres are Zr ±0.05, Co ±1.64 μB.", "The easy axis is c. Spins at right angles to it, along a, cost 0.050 meV per magnetic atom more, so K = 0.131 MJ/m³, to within about 0.024 from the k-points and how they are summed.", "In meV per magnetic atom, the energy along a less that along c is made of +0.044 from spin–orbit coupling in second variation with smearing, +0.019 from removing the smearing and −0.012 from the dipolar fields between the atoms (without a sample's shape). Half the change in each element's spin–orbit energy is Zr +0.147, Co +0.091, Pt −0.058. That splits what two elements cause together equally between them, and would add up to the first part if second order were exact. Here the shares add up to +0.180, which is far from it, so they are at best a rough guide to which element causes the anisotropy.", "Orbital moments are means over a site's atoms, projected on orthogonalised (Löwdin) atomic orbitals, in second variation, and positive where parallel to the atom's spin.", "The elements' parts add up to far more than the first part, as second order isn't enough, so second variation may be far off a self-consistent result.", "The dipolar part is summed over the spin density of the run without spin–orbit coupling. It leaves out each atom's field on itself, taking an atom to be all the points that lie nearest to it.", "In its projected form, r²SCAN sees the spin density only along the direction that is being tested, so a tilt of the spins away from that direction has no exchange field.", "By the DFT code's own check, second variation's spin–orbit part may be off even in sign, through terms of higher order in the coupling or too coarse a k-mesh.", "The finest k-mesh has 3,456 points. The directions' energies are summed on it by tetrahedra, which have no smearing but converge more slowly with the k-mesh. The density, the spin and orbital moments and the elements' shares have a Gaussian smearing of 0.1 eV. The PAW data and the cutoff, of 627 eV, are the defaults of the DFT code."]}, "run_times": {"this_property": ["r²SCAN single point (8 atoms, 432 k-points, spin-polarised): 26 s on 4 vCPUs (Intel Xeon).", "NumPy and SciPy, dipolar sum over the spin density: 4 s on 4 vCPUs (Intel Xeon).", "r²SCAN single point with force-theorem magnetic anisotropy, continued from the converged state (8 atoms, 432 k-points, 3,456-point k-mesh for the non-self-consistent bands, spin-polarised): 3.7 min on 4 vCPUs (Intel Xeon).", "Together these used 17 vCPU-minutes."]}}